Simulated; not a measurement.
{"formula": "K6TaAs4", "space_group": "P6_3mc", "property": "relaxed structure and formation energy", "method": {"name": "r²SCAN+rVV10", "program": "dft", "known_error": "On compounds with a large volume per atom in our tests, it missed measured formation enthalpies by 0.06 eV per atom and volumes by 1.7% on average. Its competing phases and elements may have used any of our builds. Put on one zero, their energies agreed within 0.13 meV per atom in nine of ten, but about one magnetic run in fifty ended in another state."}, "notes": ["A learned potential took the relaxation's first steps, and DFT finished it. No distortion of lower symmetry was looked for, except any that an order of spins or orbitals brings, so the crystal may be unstable against one.", "The values with spin–orbit coupling rest on a further run, with no atom moved and the spins started along c. All the others leave it out.", "The hull is built from a list of measured and predicted phases of these elements, in the same method. Most of those were relaxed by a learned potential and then loosely by DFT, which in a few left the potential's cell as it was.", "In our tests the cohesive energies of 22 transition metals missed by 0.4 eV per atom on average, and a compound carries its elements' errors in proportion.", "The states at the Fermi level are averaged over about 0.1 eV.", "A label such as K1 counts that element's sites, in the structure's order.", "The formation energy is relative to bcc K, bcc Ta and grey As.", "Our list of phases has no other structure of this formula, so none was compared.", "r²SCAN+rVV10 can give a metal moments that are too large, or that the real one lacks, and can choose the wrong order."], "caution": "Some of these results are doubtful; see the notes after them.", "values": {"formation_energy_eV_per_atom": -0.613, "energy_above_hull_meV_per_atom": 13, "cohesive_energy_eV_per_atom": 2.99, "band_gap_eV": 0.0, "states_at_fermi_level_per_eV_per_atom": 0.86, "unenhanced_sommerfeld_coefficient_mJ_per_K2_per_mol_of_atoms": 2.03, "density_g_per_cm3": 3.16, "volume_Å3_per_atom": 34.12, "magnetic_order": "ferromagnetic", "kind_of_order_is_decided_in_this_method": false, "net_moment_μB_per_formula_unit": 1.0, "formation_energy_with_spin_orbit_eV_per_atom": -0.614, "band_gap_with_spin_orbit_eV": 0.0, "states_at_fermi_level_with_spin_orbit_per_eV_per_atom": 0.84, "dimensions_of_bonding": 3, "is_polar": true, "nearest_neighbours_Å": {"Ta–As": 2.46, "K–As": 3.32}, "neighbours": {"K1": "4 As (1 at 3.32, 2 at 3.34 and 1 at 3.39 Å) [KAs₄, with angles of 73, 103, 109 and 138°]", "K2": "6 As at 3.39 to 3.87 Å, 1 Ta at 3.66 Å and 2 K at 3.78 Å", "Ta": "4 As (1 at 2.46 and 3 at 2.48 Å) [TaAs₄ tetrahedron]", "As1": "1 Ta at 2.46 Å and 9 K (3 at 3.39, 3 at 3.47 and 3 at 3.87 Å)", "As2": "1 Ta at 2.48 Å and 7 K at 3.32 to 3.54 Å"}, "lowest_mixture_of_other_formulas": [{"formula": "K9Ta2As6", "space_group": "Pc", "share_of_atoms": 0.515, "formation_energy_eV_per_atom": -0.632, "structure_is_by_analogy": true}, {"formula": "K7TaAs4", "space_group": "Pmn2_1", "share_of_atoms": 0.364, "formation_energy_eV_per_atom": -0.628, "structure_is_from": "the Materials Project"}, {"formula": "KAs", "space_group": "P2_12_12_1", "share_of_atoms": 0.121, "formation_energy_eV_per_atom": -0.592, "structure_is_from": "the Materials Project"}], "energy_above_that_mixture_meV_per_atom": 13}, "structure": {"cell": {"a": 10.349, "c": 8.093}, "sites": [["K", "6c", 0.1444, 0.8556, 0], ["K", "6c", 0.4689, 0.5311, 0.3136], ["Ta", "2b", "1/3", "2/3", 0.7028], ["As", "2b", "1/3", "2/3", 0.0069], ["As", "6c", 0.2013, 0.7987, 0.6097]], "relaxed_in": "r²SCAN+rVV10", "before_relaxation": {"source": "a calculated one from the Alexandria database", "space_group": "P6_3mc", "cell": {"a": 10.452, "c": 8.26}, "sites": [["K", "6c", 0.1446, 0.8554, 0], ["K", "6c", 0.468, 0.532, 0.3179], ["Ta", "2b", "1/3", "2/3", 0.7073], ["As", "2b", "1/3", "2/3", 0.0085], ["As", "6c", 0.2014, 0.7986, 0.614]]}}, "notes_on_the_results": {"notes": ["A rougher run with slight opposed spins ended close enough in energy to parallel spins that those may not be the lowest, so the kind of order isn't decided.", "The relaxed crystal is itself among the listed phases, one from Alexandria.", "Its Fermi level lies less than 0.1 eV below a gap of about 1.3 eV, with 2 holes between them for every 22 atoms."]}, "run_times": {"relaxation_and_ground_state": ["The learned potential PET-MAD, first guess at the structure, which DFT may not use (22 atoms): 13 s on 4 vCPUs (AMD EPYC).", "r²SCAN+rVV10 single point, 14 runs: from 11 s (22 atoms, 80 k-points, spin-polarised, light settings) to 3.3 min (44 atoms, 40 k-points, spin-polarised, light settings) on 16 vCPUs, summing to 13 min.", "r²SCAN+rVV10 relaxation, 2 runs (22 atoms, 80 k-points): 26 s (spin-polarised, 5 steps) and 27 s (4 steps) on 16 vCPUs.", "r²SCAN+rVV10 single point with band energies, 2 runs (22 atoms, 150 k-points, spin-polarised): 76 s (bands at 3 k-points) and 2.9 min (bands at 60 k-points) on 16 vCPUs (Intel Xeon).", "r²SCAN+rVV10 single point with density of states (22 atoms, 36 k-points, 288-point k-mesh for the density of states, spin-polarised): 76 s on 16 vCPUs (Intel Xeon).", "r²SCAN+rVV10+SOC single point with density of states (22 atoms, 36 k-points, 288-point k-mesh for the density of states): 2.6 min on 16 vCPUs (Intel Xeon).", "Together these used 5.8 vCPU-hours."]}}